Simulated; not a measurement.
{"formula": "SrPdSi", "space_group": "P2_1/c", "property": "optical response and colour of a metal", "method": {"name": "r²SCAN", "program": "dft", "known_error": "In our tests on 21 metals, its reflectance near 633 nm missed the measured one by 4 percentage points in the median, but by 19 to 28 in copper, TiN and AuAl₂, and in an earlier test by 38 in VN."}, "notes": ["The spectrum is that of independent particles, without local fields or spin–orbit coupling. The free electrons' damping isn't calculated, but taken as 0.1 eV. The transitions between bands are smeared by 0.1 eV, and their lifetimes, which would smooth peaks and dips, are left out.", "A reflectance is a flat surface's at normal incidence, and the colour is that of its mirror reflection in daylight. They and ε are means over polarisations. The film is free-standing and has that mean ε, and the sunlight is AM1.5G. The sphere is far smaller than the wavelength, and a value for a range is a mean over photon energy.", "The lowest plasmon is taken as the first energy at which ε₁ rises through zero with an ε₂ under 2, or under 5 if that zero is sharp. The strongest peak of energy loss can lie far higher. Over 8 eV ε₁ often grazes zero, so the plasmon can be many eV wide, and another zero could have counted. Its energy hasn't been tested against measurement."], "values": {"unscreened_plasma_energy_of_free_electrons_eV": 2.58, "least_unscreened_plasma_energy_over_polarisations_eV": 2.25, "polarisation_of_plasmon_and_onset": "in the direction in which the crystal conducts best", "lowest_plasmon_eV": 12.53, "interband_onset_eV": null, "reflectance_percent": {"450 nm": 46, "550 nm": 52, "633 nm": 54, "650 nm": 55}, "permittivity_at_633_nm": {"ε1": -3.5, "ε2": 16}, "interband_ε2": {"0.5 eV": 29, "0.75 eV": 35, "1 eV": 30, "1.25 eV": 26, "1.5 eV": 21, "2 eV": 15, "3 eV": 8.1, "5 eV": 4.9}, "plasmonic_quality_−ε1/ε2_at_633_nm": 0.22, "colour_CIELAB": {"L*": 77, "a*": -1, "b*": 6, "C*": 6}, "sunlight_absorbed_by_an_opaque_piece_percent": 47, "daylight_through_a_10_nm_film_percent": 33, "width_of_hyperbolic_range_eV": 0.0, "absorption_of_a_small_sphere_in_water_um2_per_um3": {"400 to 700 nm": 24, "700 to 1350 nm": 6.0}, "mean_interband_ε2_from_800_to_2500_nm": 28}, "structure": {"cell": {"a": 6.338, "b": 6.335, "c": 7.809, "beta": 118.25}, "sites": [["Sr", "4e", 0.1938, 0.1384, 0.3812], ["Pd", "4e", 0.3898, 0.6036, 0.3162], ["Si", "4e", 0.2773, 0.6409, 0.5683]], "relaxed_in": "r²SCAN", "starting_structure": "a calculated one from the Alexandria database"}, "ground_state": {"method": "r²SCAN", "program": "dft", "energy_above_hull_meV_per_atom": 32, "magnetic_order": "none"}, "notes_on_the_results": {"notes": ["The free electrons' plasma energy is 2.58 eV (2.8 at 25° from c, 2.7 along b and 2.2 at 53° from a). The plasmon is given for light polarised in the direction in which the crystal conducts best. That polarisation's ε₁ first rises through zero at 0.44 eV, but with an ε₂ of 37 that is too damped to count as a plasmon. The lowest zero that is sharp, or has little loss, is the plasmon at 12.53 eV.", "Up to 8 eV, the mean ε₂ of the transitions between bands has a local peak of 36 at 0.8 eV. For light polarised in the direction in which the crystal conducts best, the ε₂ of the transitions between bands is already over 1 at 0.3 eV, the lowest energy that is looked at, so no onset is given. A clear window, in which it stays under 1 just above the plasmon, is looked for only where the plasmon lies under 5 eV.", "At 633 nm, by axis, ε is −9.5 + 19i at 23° from c, −2.1 + 13i along b and 1.1 + 16i at 52° from a. Depending on the polarisation, the reflectance runs from 49 to 64%, a contrast of 15 points.", "The absorption of a small sphere of it in water has no strong, clear peak between 0.5 and 5 eV, but rises to 71 μm² per μm³ by 5 eV. The sphere's plasmon needs ε₁ near −3.5 and a small ε₂.", "From 4.56 eV to 6.33 eV, ε₁ is negative for one polarisation and positive for another, and that is the widest of several such stretches. But to count as hyperbolic it has to be larger in size than ε₂ in both, and no such range is 0.05 eV wide. Within that stretch it comes nearest at 5.92 eV, where ε is −0.67 + 4.4i along b and 0.36 + 4.0i at 47° from a.", "The remaining notes are on the crystal's structure and ground state.", "The crystal lies 32 meV per atom above another structure of this formula, one from the Materials Project in space group P2_13."]}, "run_times": {"this_property": ["r²SCAN single point with independent-particle optics (12 atoms, 252 k-points, 184 bands, k·p interpolation between the k-points): 59 s on 16 vCPUs (AMD EPYC)."]}}